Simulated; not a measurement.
{"formula": "La4Ni3Ge", "space_group": "Pmm2", "property": "orbital make-up of the electronic states", "method": {"name": "r²SCAN, with Löwdin's projections of the states", "program": "our DFT code", "known_error": "In our tests on 61 crystals, our DFT code and VASP agreed within 0.05 eV on a centre and 1 point on a share nine times in ten, but another choice of orbitals often changes a share by 10 to 60% of itself, and typically moves a centre by 0.1 eV, or by 0.3 for an early metal's d and 0.7 for a metal's p."}, "notes": ["Our DFT code projects the states on free atoms' orbitals, made orthogonal by Löwdin's method, and our own script averages over energy, so counts and shares are approximate.", "A shell's centre is the mean energy of the middle 80% of its filled states, over all its element's atoms, and its marks are the means around their 10% and 90% points. Its count includes its share of the bonds, so a formally empty shell has one too.", "Energies are from the Fermi level, and states are counted down to −12 eV, or −17 for La 5d, Ge 4s and Ge 4p. A shell may have gaps between its marks, so its centre is a mean and needn't be a level. Weight in a distant band can pull a mark far out, and the centre too.", "Densities of states are of both spins, and are converged to about 5%, except beside narrow peaks and in dips. Those at the Fermi level are averaged over about 0.1 eV, so beside a steep edge they take in its tail.", "The rest of the states lies in shells that aren't named, such as most elements' outer s, or in no orbital, as between the atoms. Most metals' empty p shells aren't projected on, so their neighbours' counts and shares take in part of that weight.", "The d shell of La is wide enough to take in part of the neighbours' states, so its weight in the filled states and at the Fermi level can be too high.", "The f shell of La is empty in the free atom, so its count is mixed in from other states, and its weight in the filled states and at the Fermi level depends much on the projection."], "structure": {"cell": {"a": 4.366, "b": 4.411, "c": 9.816}, "sites": [["La", "1a", 0, 0, 0], ["La", "1b", 0, 0.5, 0.3107], ["La", "1c", 0.5, 0, 0.4888], ["La", "1d", 0.5, 0.5, 0.7725], ["Ni", "1a", 0, 0, 0.6884], ["Ni", "1b", 0, 0.5, 0.5876], ["Ni", "1c", 0.5, 0, 0.2062], ["Ge", "1d", 0.5, 0.5, 0.09]], "relaxed_in": "r²SCAN", "starting_structure": "a calculated one from the Alexandria database"}, "values": {"filled_shells": {"La 5d": {"electrons_per_atom": 2.3, "centre_eV": -1.82, "lower_mark_eV": -4.3, "upper_mark_eV": -0.2}, "La 4f": {"electrons_per_atom": 0.2, "centre_eV": -1.48, "lower_mark_eV": -2.9, "upper_mark_eV": -0.2}, "Ni 3d": {"electrons_per_atom": 8.8, "centre_eV": -1.85, "lower_mark_eV": -2.6, "upper_mark_eV": -0.9}, "Ge 4s": {"electrons_per_atom": 1.3, "centre_eV": -8.43, "lower_mark_eV": -8.7, "upper_mark_eV": -6.6}, "Ge 4p": {"electrons_per_atom": 3.0, "centre_eV": -2.27, "lower_mark_eV": -3.8, "upper_mark_eV": -0.7}}, "states_at_the_fermi_level_per_eV_per_atom": 0.77, "mean_states_per_eV_per_atom_in_ranges_from_the_fermi_level": {"−1.5 to 0 eV": 1.15, "−0.3 to 0 eV": 1.0, "0 to 0.3 eV": 0.77, "0 to 1.5 eV": 0.97}, "shares_at_the_fermi_level_percent": {"La 5d": 55, "Ni 3d": 23, "La 4f": 5, "Ge 4p": 3, "the rest": 14}, "states_at_the_fermi_level_per_eV_per_atom_of_its_element": {"La 5d": 0.85, "La 4f": 0.07, "Ni 3d": 0.47, "Ge 4s": 0.008, "Ge 4p": 0.21}}, "ground_state": {"method": "r²SCAN", "program": "our DFT code", "energy_above_hull_meV_per_atom": 43, "magnetic_order": "none"}, "notes_on_the_results": {"notes": ["Within 1.5 eV of the Fermi level the density of states, per eV and atom and averaged over about 0.1 eV, is highest (1.88) at the lower end of that range. Within 1.5 eV of the Fermi level it is lowest (0.66) at −0.45 eV."]}, "run_times": {"this_property": ["Our DFT code, r²SCAN single point with density of states (8 atoms, 256 k-points, 1,575-point k-mesh for the density of states): 58 s on 16 vCPUs (AMD EPYC)."]}}